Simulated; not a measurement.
{"formula": "Ag3Au2Zn3", "space_group": "Pmmm", "property": "orbital make-up of the electronic states", "method": {"name": "r²SCAN, with Löwdin's projections of the states", "program": "our DFT code", "known_error": "In our tests on 61 crystals, our DFT code and VASP agreed within 0.05 eV on a centre and 1 point on a share nine times in ten, but another choice of orbitals often changes a share by 10 to 60% of itself, and typically moves a centre by 0.1 eV, or by 0.3 for an early metal's d and 0.7 for a metal's p."}, "notes": ["Our DFT code projects the states on free atoms' orbitals, made orthogonal by Löwdin's method, and our own script averages over energy, so counts and shares are approximate.", "A shell's centre is the mean energy of the middle 80% of its filled states, over all its element's atoms, and its marks are the means around their 10% and 90% points. Its count includes its share of the bonds, so a formally empty shell has one too.", "In our tests against measurement (in arXiv:1505.05245 and arXiv:2007.11150), r²SCAN put the d states of Zn and Cd 1.6 to 3.2 eV too high.", "Energies are from the Fermi level, and states are counted down to −12 eV, or −17 for Zn 3d. A shell may have gaps between its marks, so its centre is a mean and needn't be a level. Weight in a distant band can pull a mark far out, and the centre too.", "Densities of states are of both spins, and are converged to about 5%, except beside narrow peaks and in dips. Those at the Fermi level are averaged over about 0.1 eV, so beside a steep edge they take in its tail.", "These states are calculated without spin–orbit coupling, which would split Au 5d."], "caution": "Some of these results are doubtful; see the notes after them.", "values": {"filled_shells": {"Ag 4d": {"electrons_per_atom": 9.9, "centre_eV": -5.16, "lower_mark_eV": -6.6, "upper_mark_eV": -3.7}, "Au 5d": {"electrons_per_atom": 9.8, "centre_eV": -4.95, "lower_mark_eV": -6.8, "upper_mark_eV": -3.6}, "Zn 3d": {"electrons_per_atom": 10.0, "centre_eV": -7.83, "lower_mark_eV": -8.2, "upper_mark_eV": -6.9}}, "states_at_the_fermi_level_per_eV_per_atom": 0.25, "mean_states_per_eV_per_atom_in_ranges_from_the_fermi_level": {"−1.5 to 0 eV": 0.27, "−0.3 to 0 eV": 0.27, "0 to 0.3 eV": 0.26, "0 to 1.5 eV": 0.24}, "shares_at_the_fermi_level_percent": {"Au 5d": 6, "Ag 4d": 6, "Zn 3d": 1, "the rest": 87}, "states_at_the_fermi_level_per_eV_per_atom_of_its_element": {"Ag 4d": 0.04, "Au 5d": 0.063, "Zn 3d": 0.005}}, "structure": {"cell": {"a": 4.085, "b": 4.237, "c": 7.417}, "sites": [["Ag", "1a", 0, 0, 0], ["Ag", "2s", 0.5, 0, 0.2626], ["Au", "2r", 0, 0.5, 0.2603], ["Zn", "1c", 0, 0, 0.5], ["Zn", "1f", 0.5, 0.5, 0], ["Zn", "1h", 0.5, 0.5, 0.5]], "relaxed_in": "r²SCAN", "starting_structure": "a calculated one from the Alexandria database"}, "ground_state": {"method": "r²SCAN", "program": "our DFT code", "energy_above_hull_meV_per_atom": 26, "magnetic_order": "none"}, "notes_on_the_results": {"notes": ["Within 1.5 eV of the Fermi level the density of states, per eV and atom and averaged over about 0.1 eV, is highest (0.29) at −0.80 eV. Within 1.5 eV of the Fermi level it is lowest (0.23) at +0.70 eV.", "The rest of the states lies in shells that aren't named, such as most elements' outer s, or in no orbital, as between the atoms. At the Fermi level it is so large that the named shells are a poor description. Most metals' empty p shells aren't projected on, so their neighbours' counts and shares take in part of that weight."]}, "run_times": {"this_property": ["Our DFT code, r²SCAN single point with density of states (8 atoms, 405 k-points, 2,304-point k-mesh for the density of states): 21 s on 16 vCPUs (AMD EPYC)."]}}